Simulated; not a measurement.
{"formula": "LiTlCa2Cl6", "space_group": "R3", "property": "refractive index and optical absorption", "method": {"name": "r²SCAN+rVV10 by independent particles, moved to HSE06's gap, without excitons, local fields, phonons or spin–orbit coupling", "program": "dft", "known_error": "In our tests on 54 crystals with direct gaps over 1.2 eV, it missed the refractive index measured below the gap by 3% on average, while Abbe numbers were about a quarter too high, and absorption near the edge was often only half the measured."}, "notes": ["If p, d or f levels of Tl form a band edge, spin–orbit coupling mixes them, which can brighten a weak or forbidden transition, though not one that parity forbids, and can shrink the spread between polarisations.", "The onsets share the error of HSE06's gap. In our tests on ten halides of Tl or Pb, HSE06 without spin–orbit coupling missed the measured gap by 0.3 eV on average, either way.", "In our tests on five halides of Tl or Pb, HSE06's gap with the coupling was 0.4 to 1.0 eV narrower than the measured one.", "Coordinates of k are in the reciprocal axes of the conventional cell.", "The remaining notes are on the crystal's structure and ground state.", "Without spin–orbit coupling, the gap in r²SCAN+rVV10 of a halide of Tl or Pb is typically about 10% too narrow.", "With spin–orbit coupling a gap in r²SCAN+rVV10 is usually too narrow, so it needn't be nearer the real one than the gap without."], "caution": "Some of these results are doubtful; see the notes after them.", "values": {"refractive_index_at_long_wavelengths": 1.76, "electronic_permittivity": 3.11, "refractive_index_at_589_nm": 1.8, "refractive_index_at_589_nm_by_polarisation": {"across c": 1.8, "along c": 1.78}, "birefringence_at_long_wavelengths": 0.02, "birefringence_at_589_nm": 0.022, "abbe_number": 34, "onset_of_direct_absorption_at_1_per_μm_eV": 5.22, "onset_above_band_gap_eV": 0.03, "onset_of_direct_absorption_at_10_per_μm_eV": 5.71, "direct_absorption_at_589_nm_per_μm": 0, "efficiency_of_an_ideal_solar_cell_0.5_μm_thick_by_direct_absorption_percent": 0.0}, "structure": {"cell": {"a": 7.03, "c": 18.671}, "sites": [["Li", "3a", 0, 0, 0], ["Tl", "3a", 0, 0, 0.4654], ["Ca", "3a", 0, 0, 0.1939], ["Ca", "3a", 0, 0, 0.6786], ["Cl", "9b", 0.0063, 0.34, 0.2649], ["Cl", "9b", 0.0949, 0.7414, 0.7593]], "relaxed_in": "r²SCAN+rVV10", "starting_structure": "a calculated one from the Alexandria database"}, "ground_state": {"method": "r²SCAN+rVV10", "program": "dft", "energy_above_hull_meV_per_atom": 55, "magnetic_order": "none"}, "notes_on_the_results": {"notes": ["Every transition is moved up by 0.65 eV, which makes the least direct gap 5.20 eV, as in HSE06. That is also its band gap, to within 0.02 eV.", "The transition across r²SCAN+rVV10's least direct gap, at the zone-boundary point k = (0, 0, 1.5), is weak: its Kane energy 2|p|²/m is 0.96 eV, as a mean over polarisations (0.00 across c and 2.9 along c). The first transition at that point whose mean Kane energy is 1 eV or more lies 1.20 eV higher.", "Some polarisation reaches 1 per μm at 5.20 eV, and at 5.60 eV all of them do, a spread of 0.40 eV. By axis, it is first reached at 5.60 eV across c and 5.20 eV along c.", "Up to 12 eV, the mean ε₂, smoothed by 0.1 eV, has 6 peaks, of which the lowest in energy and the most prominent are 1.2 at 5.8 eV, 4.2 at 7.1 eV, 4.4 at 8.3 eV and 3.4 at 9.8 eV.", "Spin–orbit coupling, which is left out, narrows the least direct gap by 0.25 eV, and may move the onsets by as much."]}, "run_times": {"this_property": ["HSE06 single point with band energies (10 atoms, 25 k-points, bands at 4 k-points): 16 s on 16 vCPUs (Intel Xeon).", "r²SCAN+rVV10 single point with independent-particle optics (10 atoms, 4×4×4 k-mesh, 98 bands, k·p interpolation between the k-points): 48 s on 4 vCPUs (Intel Xeon).", "r²SCAN+rVV10 single point with independent-particle optics (10 atoms, 4×4×4 k-mesh, 1 k-point for the optics, 38 empty bands): 63 s on 4 vCPUs (Intel Xeon).", "Together these used 12 vCPU-minutes."]}}